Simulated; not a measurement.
{"formula": "Cr3Ge", "space_group": "Pm-3n", "property": "phonon spectrum", "method": {"name": "harmonic phonons by finite displacements in r²SCAN", "program": "The DFT code for the forces and phonopy 4.13 for the interpolation, with our own scripts for the force constants and sums", "known_error": "In our tests on crystals that r²SCAN makes magnetic metals, the highest optical frequency at Γ, without any longitudinal shift, was typically 4% from the measured one and at worst 19% (12 crystals), but it gave a stable ferromagnet (hcp Co) a large imaginary mode in two programs."}, "notes": ["The force constants are from frozen waves at 6 distinct wavevectors, on a superlattice that is at least 13 Å across.", "Its magnetic state has less symmetry than its space group, as has any distortion that comes with it, which can split modes, and where it makes two kinds of one named point, the softer is listed.", "The electrons are smeared by 0.15 eV, which weakens any anomaly that comes from the Fermi surface.", "The sums over the modes are given whether or not the crystal survives to each temperature, and leave out anharmonicity, thermal expansion, the electrons' part and the spins' part.", "The k-points can move a metal's low modes far: in our tests a denser mesh raised one by half in one metal, and made a large imaginary one real in another.", "An instability that the Fermi surface causes between the calculated wavevectors could be missed, as could a weak one to a uniform strain.", "The Debye temperature is that of a Debye spectrum with the same mean frequency, and can lie far from the usual one, which rests on the sound waves.", "The dispersion's lines are in the reciprocal axes of the conventional cell, and run from Γ up to the wave that doubles the primitive cell. A point with * is interpolated, which is least sure for the lowest branches, and can make a real mode imaginary. The moments make some equivalent directions unlike. Each line is only one of those, and its indices don't say which.", "The remaining notes are on the crystal's structure and ground state.", "r²SCAN puts the magnetic metals Cr, Fe and Co too low in energy beside many of their compounds, so one that has been made can seem unstable, most of all where that element is among its competing phases.", "r²SCAN can give a metal moments that are too large, or that the real one lacks, and can choose the wrong order."], "caution": "The crystal's structure or ground state is in some doubt; see the notes after the results.", "structure": {"cell": {"a": 4.676}, "sites": [["Cr", "6c", 0.25, 0, 0.5], ["Ge", "2a", 0, 0, 0]], "relaxed_in": "r²SCAN", "starting_structure": "a calculated one from the Materials Project"}, "values": {"has_imaginary_modes": false, "highest_frequency_cm-1": 302, "optical_frequencies_at_gamma_cm-1": [137, 148, 148, 170, 208, 214, 214, 217, 223, 223, 239, 257, 257, 257, 258, 258, 276, 280, 280, 286, 286], "frequencies_at_zone_boundary_cm-1": {"X": [109, 109, 113, 113, 172, 172, 184, 184, 195, 195, 206, 206, 231, 231, 239, 239, 261, 261, 272, 272, 281, 281, 295, 295], "M": [116, 130, 160, 161, 170, 176, 182, 187, 191, 201, 210, 220, 229, 229, 231, 239, 244, 244, 264, 273, 280, 281, 286, 302], "R": [160, 160, 160, 160, 171, 171, 198, 198, 198, 198, 226, 226, 226, 226, 230, 230, 234, 234, 276, 276, 280, 280, 280, 280]}, "dispersion_cm-1": {"(ζ, 0, 0)": {"ζ = 0": [0, 0, 0, 137, 148, 148, 170, 208, 214, 214, 217, 223, 223, 239, 257, 257, 257, 258, 258, 276, 280, 280, 286, 286], "ζ = 1/8*": [30, 32, 51, 136, 146, 149, 171, 210, 211, 214, 217, 221, 222, 236, 251, 252, 256, 262, 265, 272, 279, 280, 285, 290], "ζ = 1/4*": [60, 63, 100, 133, 139, 154, 174, 201, 211, 212, 219, 222, 223, 229, 245, 250, 254, 263, 266, 273, 278, 281, 287, 294], "ζ = 3/8*": [88, 90, 125, 128, 144, 165, 178, 190, 203, 207, 207, 224, 225, 231, 238, 240, 254, 266, 266, 276, 278, 282, 291, 296], "ζ = 1/2": [109, 109, 113, 113, 172, 172, 184, 184, 195, 195, 206, 206, 231, 231, 239, 239, 261, 261, 272, 272, 281, 281, 295, 295]}, "(ζ, ζ, 0)": {"ζ = 0": [0, 0, 0, 137, 148, 148, 170, 208, 214, 214, 217, 223, 223, 239, 257, 257, 257, 258, 258, 276, 280, 280, 286, 286], "ζ = 1/8*": [42, 54, 66, 136, 145, 147, 174, 211, 211, 212, 218, 219, 223, 231, 247, 251, 257, 268, 269, 270, 281, 281, 285, 285], "ζ = 1/4*": [80, 101, 126, 134, 145, 151, 181, 203, 203, 210, 214, 218, 224, 226, 239, 247, 252, 254, 267, 275, 280, 284, 285, 292], "ζ = 3/8*": [106, 131, 138, 154, 165, 168, 178, 193, 202, 205, 213, 214, 223, 231, 236, 237, 245, 247, 260, 281, 282, 283, 283, 298], "ζ = 1/2": [116, 130, 160, 161, 170, 176, 182, 187, 191, 201, 210, 220, 229, 229, 231, 239, 244, 244, 264, 273, 280, 281, 286, 302]}, "(ζ, ζ, ζ)": {"ζ = 0": [0, 0, 0, 137, 148, 148, 170, 208, 214, 214, 217, 223, 223, 239, 257, 257, 257, 258, 258, 276, 280, 280, 286, 286], "ζ = 1/8*": [60, 62, 77, 136, 144, 148, 176, 207, 213, 215, 215, 217, 223, 234, 242, 251, 258, 264, 269, 269, 277, 281, 287, 288], "ζ = 1/4": [112, 113, 140, 140, 147, 150, 189, 195, 210, 214, 217, 218, 219, 226, 233, 249, 249, 253, 257, 267, 270, 287, 292, 296], "ζ = 3/8*": [148, 149, 150, 156, 160, 165, 199, 199, 202, 208, 215, 224, 224, 225, 230, 237, 243, 246, 256, 262, 265, 288, 290, 296], "ζ = 1/2": [160, 160, 160, 160, 171, 171, 198, 198, 198, 198, 226, 226, 226, 226, 230, 230, 234, 234, 276, 276, 280, 280, 280, 280]}}, "density_of_states": {"bin_width_cm-1": 20, "percent_of_modes": [0, 0, 0, 1, 1, 3, 7, 7, 7, 7, 16, 14, 11, 13, 13, 0]}, "mean_frequency_cm-1": 214, "mean_frequency_by_element_cm-1": {"Cr": 221, "Ge": 194}, "debye_temperature_of_the_mean_frequency_K": 411, "widest_gap_cm-1": 0, "zero_point_energy_meV_per_atom": 39.9, "vibrational_free_energy_meV_per_atom": {"50 K": 40, "100 K": 38, "200 K": 26, "298 K": 3, "600 K": -108, "1000 K": -314}, "vibrational_entropy_J_per_K_mol_atoms": {"50 K": 1.0, "100 K": 6.1, "200 K": 17.6, "298 K": 26.3, "600 K": 42.9, "1000 K": 55.4}, "isochoric_heat_capacity_J_per_K_mol_atoms": {"50 K": 3.2, "100 K": 12.2, "200 K": 20.4, "298 K": 22.7, "600 K": 24.4, "1000 K": 24.7}, "isochoric_specific_heat_at_298_K_J_per_g_K": 0.398, "mean_on_site_force_constant_N_per_m": {"Cr": 158, "Ge": 178}, "rms_displacement_along_one_axis_at_298_K_Å": {"Cr": 0.064, "Ge": 0.065}, "rms_displacement_along_one_axis_at_0_K_Å": {"Cr": 0.04, "Ge": 0.037}}, "ground_state": {"method": "r²SCAN", "program": "dft", "energy_above_hull_meV_per_atom": 37, "magnetic_order": "antiferromagnetic"}, "notes_on_the_results": {"notes": ["The zone's boundary is listed only where a wave doubles the cell. The softest mode there has 51% of its kinetic energy on Cr and 49% on Ge, and moves the atoms mostly across the wavevector. Ge moves furthest.", "The spectrum has no gap wider than 6 cm⁻¹.", "The forces are those of its calculated antiferromagnetic order at 0 K.", "The remaining notes are on the crystal's structure and ground state.", "In its magnetic order, a distortion strains the crystal by up to 0.8% and shifts atoms by up to 0.01 Å, which is averaged out in the structure that is given."]}, "run_times": {"this_property": ["r²SCAN single point, 31 runs (spin-polarised): from 21 s (8 atoms, 1,024 k-points) to 12 min (32 atoms, 256 k-points) on 16 vCPUs (AMD EPYC), summing to 2.1 h.", "phonopy, phonon spectrum and thermal properties from given force constants (8 atoms): 2 s on 4 vCPUs (AMD EPYC).", "phonopy, phonon density of states from given force constants (8 atoms): 1 s on 4 vCPUs (AMD EPYC).", "phonopy, phonon dispersion from given force constants (8 atoms): 1 s on 4 vCPUs (AMD EPYC).", "Together these used 33 vCPU-hours."]}}